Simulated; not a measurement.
{"formula": "ZrTeSe4", "space_group": "P2/m", "property": "infrared spectrum", "method": {"name": "r²SCAN+rVV10, from the harmonic vibrations at Γ and the Born charges, with the response to a field in r²SCAN", "program": "dft", "known_error": "In our tests of r²SCAN on 200 measured infrared and Raman lines of 41 crystals, half of the frequencies were within 1.6% and nine in ten within 7%, soft ones worst, but no intensity was compared with a measurement."}, "notes": ["By symmetry, the optical modes are 4Ag + 2Bg, seen in Raman spectra alone; and 3Au + 6Bu, seen in infrared spectra alone.", "Only a few kinds of bond are examined in naming a mode's motion, so it may also stretch others.", "The lines are at their harmonic, transverse frequencies. Stability away from Γ wasn't calculated. Intensities are areas, averaged over directions and for a mole of the formula as it's written. A relative one has the largest as 100, and is null where symmetry forbids the line. Brackets give the direction of the field that is absorbed. Only the main shares of the kinetic energy are given.", "The values leave out spin–orbit coupling.", "The remaining notes are on the crystal's structure and ground state.", "Without spin–orbit coupling, a narrow gap in r²SCAN+rVV10 of a compound of Sb, Te, Hg or Tl can be too wide as well as too narrow.", "With spin–orbit coupling a gap in r²SCAN+rVV10 is usually too narrow, so it needn't be nearer the real one than the gap without."], "structure": {"cell": {"a": 6.147, "b": 3.86, "c": 6.817, "beta": 90.52}, "sites": [["Zr", "1a", 0, 0, 0], ["Te", "1f", 0, 0.5, 0.5], ["Se", "2m", 0.259, 0, 0.3225], ["Se", "2n", 0.253, 0.5, 0.8403]], "relaxed_in": "r²SCAN+rVV10", "starting_structure": "a calculated one from the Alexandria database"}, "values": {"infrared_active_lines": 9, "strongest_line_cm-1": 96, "its_intensity_km_per_mol": 1499, "total_intensity_km_per_mol": 4212, "highest_polar_longitudinal_frequency_cm-1": 246, "lines": [{"frequency_cm-1": 45, "symmetry": "Bu (⊥ b)", "relative_intensity": 0, "raman_active": false, "kinetic_energy": "Zr 39%, Te 38%, Se 23%"}, {"frequency_cm-1": 49, "symmetry": "Au (∥ b)", "relative_intensity": 11, "raman_active": false, "kinetic_energy": "Te 61%, Zr 29%"}, {"frequency_cm-1": 91, "symmetry": "Au (∥ b)", "relative_intensity": 45, "raman_active": false, "kinetic_energy": "Se 82%", "motion": "stretches Te–Se"}, {"frequency_cm-1": 96, "symmetry": "Bu (⊥ b)", "relative_intensity": 100, "raman_active": false, "kinetic_energy": "Se 54%, Te 34%", "motion": "stretches Te–Se"}, {"frequency_cm-1": 104, "symmetry": "Bu (⊥ b)", "relative_intensity": 9, "raman_active": false, "kinetic_energy": "Se 63%, Zr 31%"}, {"frequency_cm-1": 117, "symmetry": "Au (∥ b)", "relative_intensity": 72, "raman_active": false, "kinetic_energy": "Se 50%, Zr 47%", "motion": "stretches Zr–Se"}, {"frequency_cm-1": 138, "symmetry": "Bg", "relative_intensity": null, "raman_active": true, "kinetic_energy": "Se 100%"}, {"frequency_cm-1": 140, "symmetry": "Bu (⊥ b)", "relative_intensity": 36, "raman_active": false, "kinetic_energy": "Se 74%", "motion": "stretches Zr–Se"}, {"frequency_cm-1": 143, "symmetry": "Bg", "relative_intensity": null, "raman_active": true, "kinetic_energy": "Se 100%"}, {"frequency_cm-1": 145, "symmetry": "Ag", "relative_intensity": null, "raman_active": true, "kinetic_energy": "Se 100%", "motion": "stretches Te–Se"}, {"frequency_cm-1": 160, "symmetry": "Ag", "relative_intensity": null, "raman_active": true, "kinetic_energy": "Se 100%"}, {"frequency_cm-1": 162, "symmetry": "Ag", "relative_intensity": null, "raman_active": true, "kinetic_energy": "Se 100%"}, {"frequency_cm-1": 188, "symmetry": "Ag", "relative_intensity": null, "raman_active": true, "kinetic_energy": "Se 100%", "motion": "stretches Zr–Se"}, {"frequency_cm-1": 234, "symmetry": "Bu (⊥ b)", "relative_intensity": 4, "raman_active": false, "kinetic_energy": "Te 35%, Zr 35%, Se 30%", "motion": "stretches Te–Se and Zr–Se"}, {"frequency_cm-1": 240, "symmetry": "Bu (⊥ b)", "relative_intensity": 4, "raman_active": false, "kinetic_energy": "Se 38%, Zr 38%, Te 24%", "motion": "stretches Zr–Se"}]}, "ground_state": {"method": "r²SCAN+rVV10", "program": "dft", "energy_above_hull_meV_per_atom": 65, "magnetic_order": "none"}, "notes_on_the_results": {"notes": ["The Born charges, as means over directions and each element's atoms, are 5.55 for Zr, 6.29 for Te and −2.96 for Se. A line's dipole needn't follow from the mean Born charges, since their principal values run from 1.00 to 8.78 for Zr, from 1.58 to 9.08 for Te and from −4.47 to −0.37 for Se."]}, "run_times": {"this_property": ["r²SCAN+rVV10 finite-difference Γ-point phonons with their ground state (6 atoms, 144 k-points): 1.9 min on 16 vCPUs (Intel Xeon).", "r²SCAN DFPT permittivity and Born charges with their ground state (6 atoms, 144 k-points, 500-point k-mesh for the density and further k-points of its own for the field's response): 41 s on 16 vCPUs (AMD EPYC).", "Together these used 42 vCPU-minutes."]}}